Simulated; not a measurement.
{"formula": "TiTaMoGa", "space_group": "P4mm", "property": "orbital make-up of the electronic states", "method": {"name": "r²SCAN, with Löwdin's projections of the states", "program": "our DFT code", "known_error": "In our tests on 61 crystals, our DFT code and VASP agreed within 0.05 eV on a centre and 1 point on a share nine times in ten, but another choice of orbitals often changes a share by 10 to 60% of itself, and typically moves a centre by 0.1 eV, or by 0.3 for an early metal's d and 0.7 for a metal's p."}, "notes": ["Our DFT code projects the states on free atoms' orbitals, made orthogonal by Löwdin's method, and our own script averages over energy, so counts and shares are approximate.", "A shell's centre is the mean energy of the middle 80% of its filled states, over all its element's atoms, and its marks are the means around their 10% and 90% points. Its count includes its share of the bonds, so a formally empty shell has one too.", "Energies are from the Fermi level, and states are counted down to −17 eV. A shell may have gaps between its marks, so its centre is a mean and needn't be a level. Weight in a distant band can pull a mark far out, and the centre too.", "Densities of states are of both spins, and are converged to about 5%, except beside narrow peaks and in dips. Those at the Fermi level are averaged over about 0.1 eV, so beside a steep edge they take in its tail.", "The rest of the states lies in shells that aren't named, such as most elements' outer s, or in no orbital, as between the atoms. Most metals' empty p shells aren't projected on, so their neighbours' counts and shares take in part of that weight.", "These states are calculated without spin–orbit coupling, which would split Ta 5d."], "values": {"filled_shells": {"Ti 3d": {"electrons_per_atom": 2.8, "centre_eV": -1.8, "lower_mark_eV": -4.1, "upper_mark_eV": -0.5}, "Ta 5d": {"electrons_per_atom": 4.0, "centre_eV": -2.34, "lower_mark_eV": -4.9, "upper_mark_eV": -0.6}, "Mo 4d": {"electrons_per_atom": 5.4, "centre_eV": -2.16, "lower_mark_eV": -3.8, "upper_mark_eV": -0.8}, "Ga 4s": {"electrons_per_atom": 1.1, "centre_eV": -7.16, "lower_mark_eV": -9.1, "upper_mark_eV": -3.6}, "Ga 4p": {"electrons_per_atom": 2.5, "centre_eV": -2.98, "lower_mark_eV": -6.4, "upper_mark_eV": -0.8}}, "states_at_the_fermi_level_per_eV_per_atom": 0.36, "mean_states_per_eV_per_atom_in_ranges_from_the_fermi_level": {"−1.5 to 0 eV": 0.84, "−0.3 to 0 eV": 0.46, "0 to 0.3 eV": 0.34, "0 to 1.5 eV": 0.72}, "shares_at_the_fermi_level_percent": {"Ta 5d": 34, "Ti 3d": 34, "Mo 4d": 12, "Ga 4p": 9, "the rest": 11}, "states_at_the_fermi_level_per_eV_per_atom_of_its_element": {"Ti 3d": 0.48, "Ta 5d": 0.49, "Mo 4d": 0.17, "Ga 4s": 0.007, "Ga 4p": 0.12}}, "structure": {"cell": {"a": 3.279, "c": 5.996}, "sites": [["Ti", "1a", 0, 0, 0], ["Ta", "1a", 0, 0, 0.4885], ["Mo", "1b", 0.5, 0.5, 0.2441], ["Ga", "1b", 0.5, 0.5, 0.7513]], "relaxed_in": "r²SCAN", "starting_structure": "a calculated one from the Alexandria database"}, "ground_state": {"method": "r²SCAN", "program": "our DFT code", "energy_above_hull_meV_per_atom": 36, "magnetic_order": "none"}, "notes_on_the_results": {"notes": ["Within 1.5 eV of the Fermi level the density of states, per eV and atom and averaged over about 0.1 eV, is highest (1.28) at −1.15 eV. It stays above half of that from −2.58 to −0.58 eV, which reaches beyond those 1.5 eV. Within 1.5 eV of the Fermi level it is lowest (0.32) at +0.10 eV."]}, "run_times": {"this_property": ["Our DFT code, r²SCAN single point with density of states (4 atoms, 726 k-points, 4,400-point k-mesh for the density of states): 54 s on 4 vCPUs (Intel Xeon)."]}}